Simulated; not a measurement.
{"formula": "Ba2FeRuO6", "space_group": "Fm-3m", "property": "altermagnetism and spin splitting", "method": {"name": "r²SCAN+U (U = 2.5 eV on Fe)", "program": "dft", "known_error": "Its classing of a given order agreed with a second analysis for all 137 antiferromagnets in our tests, so it is as sure as the calculated order and structure."}, "notes": ["These values belong to the calculated collinear order, which may well not be the real one, and another order would have others.", "The remaining notes are on the crystal's structure and ground state.", "r²SCAN+U can choose the wrong magnetic order, or give one to a crystal that really has none."], "caution": "The crystal's structure or ground state is in some doubt; see the notes after the results.", "structure": {"cell": {"a": 8.026}, "sites": [["Ba", "8c", 0.25, 0.25, 0.25], ["Fe", "4a", 0, 0, 0], ["Ru", "4b", 0.5, 0.5, 0.5], ["O", "24e", 0.2544, 0, 0]], "relaxed_in": "r²SCAN+U (U = 2.5 eV on Fe)", "starting_structure": "a calculated one from the Alexandria database"}, "values": {"is_altermagnet": false, "largest_spin_moment_within_a_sphere_μB": 3.94}, "ground_state": {"method": "r²SCAN+U", "program": "dft", "energy_above_hull_meV_per_atom": 0, "magnetic_order": "antiferromagnetic"}, "notes_on_the_results": {"notes": ["In the calculated order, spins are opposed in half of the Fe–Ru pairs at 4.01 Å and in half of the Fe–Fe pairs at 5.67 Å. The real crystal's pattern can be another.", "It isn't an altermagnet, since a translation takes one spin's atoms to the other's, which makes the two spins' bands the same at every k-point. None of the orders that were searched is one.", "The remaining notes are on the crystal's structure and ground state.", "In its magnetic order, a distortion shifts atoms by up to 0.05 Å, which is averaged out in the structure that is given.", "The crystal has moments on Ru, which has no U, and in our tests on such compounds the gap in r²SCAN+U was typically a third of HSE06's.", "The ground state leaves out spin–orbit coupling, which is strong on Ru, and can change or remove the moments, and with them the order and any gap."]}}